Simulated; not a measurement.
{"property": "cleavage", "host": "CuZn", "host_structure": "B2", "plane": "(1 1 0)", "series": ["The cleavage of B2 CuZn", "The cleavage of B2 crystals on (1 1 0)"], "definition": "The work of separation is the energy to part the crystal at a cut, per unit area, and so is the sum of the two new faces' energies. The rigid one moves the two sides apart with no atom relaxed, and the traction is its slope with the opening. The cut is the one with the lowest relaxed work that was found in the plane's own cell, and the lowest work also counts any wider cell that was searched. Griffith's toughness is the stress intensity at which a sharp mode-I crack on this plane releases the lowest work, by anisotropic elasticity in plane strain. It is given as a range over the directions of the crack's front. It leaves out lattice trapping and plastic flow, so a ductile metal's real toughness is far higher. The z axis is the plane's normal, so a slab's upper face is (1 1 0).", "method": "r²SCAN in VASP 6.6.1 (a patched build), on 16 atoms that are 16.5 Å thick, in a cell of 2.92 × 4.13 Å, with about 12.5 Å of vacuum once they're apart. The learned potential PET-MAD ranked 2 cuts of the plane's own cell, and searched the lowest for other forms, in 34 relaxations from shakes and bursts of heat. It searched 3 doubled cells and the 2×2 one likewise, for reconstructions and stepped cuts, in 562 more. r²SCAN then relaxed the starts that are listed, and every value and structure here is DFT's. No atom was added or removed, and a reconstruction of a longer period would be missed. Proposed forms in which a layer peels off were left out, since in a metastable crystal they begin another phase. So were clean faces on which the search's heat or hard shakes had put an atom on another element's site, or sunk one metal below another, which takes diffusion. The slab's middle, with 4 of its atoms, was held as in the crystal. The rest was relaxed on 64 k-points, and the energy is on 180 k-points, with Methfessel–Paxton smearing of 0.2 eV and, where its faces differ, a dipole correction. A relaxation had that only if the slab has a gap and its two vacuum levels differ by over 1 eV. The closed cell has the same points in the plane, and its cut was opened by lengthening its third vector, with fewer points along that as it opens, which can move the curve's tail by up to 3% of the work. All values are from plane waves to 600 eV and the PAW datasets Cu_GW and Zn_GW. Stresses were corrected for the basis's Pulay stress. The clean cells were run without spin. PBEsol, RPBE and r²SCAN+rVV10 repeated the key energies, and the traction at r²SCAN's peak, as single points on its structures, strained to their own lattices, but for r²SCAN+rVV10, which is on r²SCAN's. The other functionals had the starting moments of r²SCAN's magnetic states, and tried no others. Bader's charges are from critic2. Neighbours are listed out to 3.08 Å, or to 1.22 times the nearest one's distance if that is more, and gaps are those on the k-mesh. There is no spin–orbit coupling, zero-point motion or temperature.", "known_errors": "The main method missed its check against published measurements, most of them taken from abstracts or at second hand: Griffith's toughness was off by 64% (1.3 MPa√m) at the median of 12 measured planes of metallic crystals, and too low in 9, as plastic flow adds to the real one, and the order was right in 60% of the pairs whose measurements differ by over 30%. The plane of lowest toughness was one that is seen to cleave most readily in 36 of 47 crystals. In a sample of planes, a finer k-mesh or a thicker slab moved the work by under 1%, but by 3% where a face reconstructs deeply. Single points in a second code, our DFT code, on the same structures gave most works within 2%, and all within about 4%. With dispersion a slab still attracts its images: twice the vacuum raised such functionals' works by up to 0.013 J/m², which is 3% of a layered crystal's. A harder search of the wider cells was then added wherever a wider form competes, except in metallic elements, but such a plane may have a still lower one. The traction is that of the cut of the lowest rigid work, and on the learned potential another cut's peak is over 10% lower in 4% of planes.", "rigid_work_of_separation_J_per_m2": {"r2SCAN": 2.72, "PBEsol": 2.82, "RPBE": 1.895, "r2SCAN+rVV10": 3.25}, "relaxed_work_of_separation_J_per_m2": {"r2SCAN": 2.67, "PBEsol": 2.76, "RPBE": 1.85, "r2SCAN+rVV10": 3.21}, "agreement_on_the_lowest_work": "The methods span 1.36 J/m², or 52% of their mean size.", "peak_traction_GPa": {"r2SCAN": 19.3, "PBEsol": 19.8, "RPBE": 14.5, "r2SCAN+rVV10": 20.9}, "agreement_on_the_traction": "The methods span 6.4 GPa, or 34% of their mean size.", "opening_at_the_peak_r2SCAN_ang": 0.5, "Griffith_toughness_r2SCAN_MPa_sqrt_m": [0.482, 0.709], "stiffness_along_the_normal_r2SCAN_GPa": 248, "cut": {"bonds_broken_in_the_cell": "4 Cu–Zn of 2.53 Å, 2 Cu–Cu of 2.92 Å, 2 Zn–Zn of 2.92 Å", "outermost_atoms": "1 Cu + 1 Zn on both faces", "gap_between_its_atomic_planes_ang": 2.06, "bonds_broken_per_nm2": 66.4, "rigid_work_per_broken_bond_r2SCAN_eV": 0.26}, "perfect_crystal_r2SCAN": {"space_group": "Pm-3m (221)", "conventional_cell_to_which_the_indices_refer": {"a_ang": 2.919}, "atoms": [{"element": "Cu", "neighbours_ang": "8 Zn at 2.528, 6 Cu at 2.919", "bader_charge_e": -0.19}, {"element": "Zn", "neighbours_ang": "8 Cu at 2.528, 6 Zn at 2.919", "bader_charge_e": 0.19}]}, "rigid_opening_r2SCAN": {"columns": ["opening_ang", "energy_J_per_m2", "traction_GPa"], "rows": ["0 | 0.0 | 0.13", "0.15 | 0.094 | 11.1", "0.3 | 0.31 | 16.7", "0.45 | 0.582 | 19.3", "0.5 | 0.679 | 19.3", "0.6 | 0.872 | 19.1", "0.8 | 1.238 | 17.5", "1.05 | 1.638 | 14.6", "1.4 | 2.07 | 10.0", "1.9 | 2.418 | 4.43", "2.6 | 2.61 | 1.56", "3.6 | 2.698 | 0.55", "apart | 2.717 | –"]}, "starts_on_the_coarser_mesh_r2SCAN": [{"start": "the rigid cut", "work_J_per_m2": 2.67, "ended": "as the one given"}, {"start": "a shake of the best", "work_J_per_m2": 2.67}], "relaxed_slab_r2SCAN": {"work_function_eV": 4.81, "outermost_atoms_of_either_face": [{"element": "Zn", "depth_ang": 0.0, "moved_outwards_ang": 0.12, "moved_sideways_ang": 0.0, "neighbours_ang": "4 Cu at 2.535, 2 Cu at 2.587, 2 Zn at 2.919, 2 Zn at 3.020", "bader_charge_e": 0.16}, {"element": "Cu", "depth_ang": 0.18, "moved_outwards_ang": -0.07, "moved_sideways_ang": 0.0, "neighbours_ang": "2 Zn at 2.492, 4 Zn at 2.535, 2 Cu at 2.840, 2 Cu at 2.919", "bader_charge_e": -0.2}, {"element": "Cu", "depth_ang": 2.14, "moved_outwards_ang": 0.04, "moved_sideways_ang": 0.0, "neighbours_ang": "4 Zn at 2.529, 2 Zn at 2.549, 2 Zn at 2.587, 2 Cu at 2.840, 2 Cu at 2.919, 2 Cu at 2.960", "bader_charge_e": -0.17}, {"element": "Zn", "depth_ang": 2.21, "moved_outwards_ang": -0.02, "moved_sideways_ang": 0.0, "neighbours_ang": "2 Cu at 2.492, 2 Cu at 2.518, 4 Cu at 2.529, 2 Zn at 2.888, 2 Zn at 2.919, 2 Zn at 3.020", "bader_charge_e": 0.2}], "structure": {"cell_ang": [[2.919, 0.0, 0.0], [0.0, 4.128, 0.0], [0.0, 0.0, 26.9]], "atoms_ang": ["Cu 0.000 4.128 6.319", "Zn -1.460 2.064 6.134", "Cu 0.000 6.192 8.270", "Zn -1.460 4.128 8.339", "Cu 0.000 8.257 10.391", "Zn -1.460 6.192 10.359", "Cu 0.000 10.321 12.442", "Zn -1.460 8.257 12.442", "Cu 0.000 12.385 14.507", "Zn -1.460 10.321 14.507", "Cu 0.000 14.449 16.558", "Zn -1.460 12.385 16.590", "Cu 0.000 16.513 18.679", "Zn -1.460 14.449 18.610", "Cu 0.000 18.577 20.630", "Zn -1.460 16.513 20.815"]}}, "run_times": ["r²SCAN relaxation of the crystal, in VASP (2 atoms): 148 s on 16 vCPUs (Intel Xeon).", "a search of cuts and their faces on the learned potential PET-MAD (16 atoms): 81 s on 16 vCPUs (Intel Xeon).", "r²SCAN relaxation of a slab, in VASP (16 atoms): 840 s on 16 vCPUs (AMD EPYC).", "r²SCAN relaxation of a slab, from a shake, in VASP (16 atoms): 803 s on 16 vCPUs (Intel Xeon).", "r²SCAN single point of the closed cell, in VASP (16 atoms): 550 s on 16 vCPUs (Intel Xeon).", "r²SCAN single point of a slab, in VASP, 2 runs (16 atoms): 418 to 1,571 s each on 16 vCPUs (Intel Xeon).", "r²SCAN single point of a partly opened cut, in VASP, 11 runs (16 atoms): 546 to 998 s each on 16 vCPUs (AMD EPYC, Intel Xeon).", "PBEsol relaxation of the crystal, in VASP (2 atoms): 32 s on 16 vCPUs (AMD EPYC).", "PBEsol single point of the closed cell, in VASP (16 atoms): 185 s on 16 vCPUs (Intel Xeon).", "PBEsol single point of a slab, in VASP, 2 runs (16 atoms): 304 to 421 s each on 16 vCPUs (AMD EPYC, Intel Xeon).", "PBEsol single point of a partly opened cut, in VASP (16 atoms): 292 s on 16 vCPUs (AMD EPYC).", "RPBE relaxation of the crystal, in VASP (2 atoms): 39 s on 16 vCPUs (AMD EPYC).", "RPBE single point of the closed cell, in VASP (16 atoms): 421 s on 16 vCPUs (AMD EPYC).", "RPBE single point of a slab, in VASP, 2 runs (16 atoms): 300 to 458 s each on 16 vCPUs (Intel Xeon).", "RPBE single point of a partly opened cut, in VASP (16 atoms): 339 s on 16 vCPUs (AMD EPYC).", "r²SCAN+rVV10 single point of the closed cell, in VASP (16 atoms): 533 s on 16 vCPUs (AMD EPYC).", "r²SCAN+rVV10 single point of a slab, in VASP, 2 runs (16 atoms): 560 to 673 s each on 16 vCPUs (Intel Xeon).", "r²SCAN+rVV10 single point of a partly opened cut, in VASP (16 atoms): 584 s on 16 vCPUs (AMD EPYC).", "a search of faces in a wider cell on the learned potential PET-MAD, 4 runs (32 to 64 atoms): 311 to 1,050 s each on 16 vCPUs (AMD EPYC, Intel Xeon).", "r²SCAN phonons and stiffness of the unstrained crystal, in VASP (32 atoms): 2,739 s on 32 vCPUs (AMD EPYC)."]}